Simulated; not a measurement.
{"formula": "Li4Yb3Ge2N6", "space_group": "C2/m", "property": "plasma frequency and Fermi velocity", "method": {"name": "r²SCAN", "program": "The DFT code and BoltzTraP2 26.3.1", "known_error": "In our tests on 28 metals, its plasma frequencies missed the measured ones by 13% in the median and were mostly too high, most of all in the magnets Fe and FeSn, at 1.7 and 2.6 times the measured."}, "notes": ["BoltzTraP2 interpolated the bands from 880 irreducible k-points. The sums over the Fermi surface are at 300 K, without spin–orbit coupling. The plasma frequency is Drude's, unscreened. All electrons are taken to have one mean free path λ, which isn't calculated. Correlations that make electrons heavier are left out.", "The remaining notes are on the crystal's structure and ground state.", "r²SCAN binds trivalent Yb too weakly, by about 0.6 eV for each Yb atom beyond its usual error, and divalent YbCl₂ by 0.4, in our tests against measurement."], "caution": "Some of these results are doubtful; see the notes after them.", "structure": {"cell": {"a": 5.775, "b": 10.153, "c": 6.04, "beta": 91.28}, "sites": [["Li", "8j", 0.1388, 0.3201, 0.8748], ["Yb", "2a", 0, 0, 0], ["Yb", "4h", 0, 0.1737, 0.5], ["Ge", "4i", 0.3834, 0, 0.6797], ["N", "4i", 0.283, 0, 0.3556], ["N", "8j", 0.2161, 0.3451, 0.2032]], "relaxed_in": "r²SCAN", "starting_structure": "a guess, made by putting other elements into another crystal's structure, and relaxing or resizing it with learned potentials"}, "values": {"plasma_frequency_eV": 0.51, "rms_fermi_velocity_1e5_m_per_s": 1.41, "resistivity_times_mean_free_path_1e-16_ohm_m2": 407, "lowest_plasma_frequency_eV": 0.34, "highest_plasma_frequency_eV": 0.7, "resistivity_times_mean_free_path_along_best_axis_1e-16_ohm_m2": 259, "resistivity_times_mean_free_path_along_worst_axis_1e-16_ohm_m2": 862}, "ground_state": {"method": "r²SCAN", "program": "dft", "energy_above_hull_meV_per_atom": 195, "magnetic_order": "none"}, "notes_on_the_results": {"notes": ["The plasma frequency is 0.70 eV along b, 0.44 along c and 0.34 along a, with a root mean square of 0.51. On their own k-mesh, these sums have 0.060 states per eV and atom at the Fermi level.", "The resistivity times λ is 259 × 10⁻¹⁶ Ω m² along b, 427 at 2° from the normal to the ab plane and 862 at 2° from a, with a harmonic mean of 407.", "r²SCAN puts ytterbium's filled 4f states too high, so the real crystal may be a semiconductor, with no Fermi surface.", "In this method it has few carriers, whose number rests on a slight overlap of the bands, so these figures are only rough.", "The remaining notes are on the crystal's structure and ground state.", "r²SCAN puts ytterbium's filled 4f states too high, which often closes a gap. In that functional the crystal's electrons nearly fill whole bands, so the real one may well be a semiconductor.", "Spin–orbit coupling takes the ground state's density of states at the Fermi level from 0.10 to 2.07 per eV per atom. So large a change may come from a sharp peak, and is then unreliable."]}, "run_times": {"this_property": ["r²SCAN single point with band energies, 5 runs (15 atoms, 300 k-points): from 14 s to 38 s (both of those: bands at 320 k-points) on 16 vCPUs, summing to 2.3 min.", "BoltzTraP2, band interpolation and Boltzmann transport, 3 runs (15 atoms, 22 bands): from 8 s (330 irreducible k-points) to 11 s (880 irreducible k-points) on 4 vCPUs (AMD EPYC), summing to 28 s.", "Together these used 39 vCPU-minutes."]}}